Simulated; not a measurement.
{"formula": "Cu2ZnGeTe4", "space_group": "I-42m", "property": "dilute substitutional solute", "of": {"solute": "Ga"}, "method": {"name": "r²SCAN+rVV10 supercell, relaxed in a fixed cell and corrected for its strain", "program": "dft", "known_error": "In pure non-magnetic metals, plain r²SCAN missed 22 measured heats of solution by 0.13 eV on average and up to 0.5, 32 changes of volume by 0.6 Å³ and up to 3.8, with transition metals' the worst, and 18 bindings with a vacancy by 0.07 eV and up to 0.2, and all three heats at saturation were 0.3 to 0.7 eV too high; no compound was checked."}, "notes": ["One atom of Ga took the place of one of Ge or Zn or Cu or Te in a supercell of 48 atoms that repeats every 11.2 Å, and the atoms were relaxed in the fixed cell. Each of four unlike sites was calculated.", "The values leave out spin–orbit coupling.", "The remaining notes are on the crystal's structure and ground state.", "r²SCAN+rVV10 puts Cu's and Ag's filled d levels too high, so such a compound's gap is typically 0.6 to 1.1 eV too narrow, and can close."], "caution": "Some of these results are doubtful; see the notes after them.", "values": {"replaces": "Ge", "heat_of_solution_from_its_element_eV": -1.06, "chemical_potential_of_the_replaced_atom_for_that_heat_from_its_element_eV": -0.14, "heat_of_solution_at_saturation_eV": -0.05, "change_of_volume_Å3_per_solute_atom": -2.8}, "structure": {"cell": {"a": 5.994, "c": 11.917}, "sites": [["Cu", "4d", 0, 0.5, 0.25], ["Zn", "2a", 0, 0, 0], ["Ge", "2b", 0, 0, 0.5], ["Te", "8i", 0.2487, 0.2487, 0.3674]], "relaxed_in": "r²SCAN+rVV10", "starting_structure": "a calculated one from the Materials Project"}, "ground_state": {"method": "r²SCAN+rVV10", "program": "dft", "energy_above_hull_meV_per_atom": 14, "magnetic_order": "none"}, "notes_on_the_results": {"notes": ["Its heat of solution on Ge is −1.06 eV, counted from α-Ga (space group Cmce), so dissolving it gives off heat. That is for the growth of the host that favours the solute most, with a chemical potential, counted from the element at 0 K, of −0.14 eV for Ge, in equilibrium with elemental Te and solid GeTe from Alexandria. The heat would be −0.49 eV on Zn, 0.38 eV on Cu and 1.63 eV on Te, in the growth that favours each. So those differences needn't be site preferences. The Ga prefers the site of Ge to that of Zn by 0.57 eV where the host is grown poorest in Ge or Zn or Cu or Te. At saturation the heat on Ge is −0.05 eV, with chemical potentials, counted from the elements at 0 K, of −0.97 eV for Ga and −0.10 eV for Ge, in equilibrium with solid GeTe from Alexandria, solid Cu₃GeTe₄ (structure by analogy) and solid CuGaTe₂ from the Materials Project. That heat depends on how stable solid GeTe and solid Cu₃GeTe₄ really are, for which only a predicted structure was used. With little or no cost even then, it may dissolve far beyond the dilute limit, or form a compound that isn't listed.", "With the Ga on Ge, relaxing moves the nearest atoms: 4 Te by 0.01 Å inwards. The Ga stays on the site, and as nearest neighbours has 4 Te at 2.63 Å. By the cell's stress and the host's bulk modulus, each atom of Ga would shrink the crystal by 2.8 Å³, or 11% of a mean atom's volume. This state has no moments, and no run started with one on the solute.", "On Zn the Ga would change the volume by +8.4 Å³, and has 4 Te at 2.66 Å. On Cu it would change the volume by +22.4 Å³, and has 4 Te at 2.63 Å. On Te it would change the volume by −7.1 Å³, and has 2 Cu at 2.48 Å, 1 Zn at 2.53 Å and 1 Ge at 2.57 Å.", "No site between the atoms was calculated. Each cell was relaxed again after the Ga had been pushed 0.3 Å off its place, so that no symmetry could hold it. That gained no more than 0.02 eV. A lower form may still have been missed. Zero-point motion and the entropy of vibrations are left out.", "Only the neutral solute was calculated. The host's bands only touch or overlap slightly, so the real crystal may have a gap, and a charged solute may then cost less."]}, "run_times": {"this_property": ["Choice of a supercell: 3 s on 16 vCPUs (AMD EPYC).", "r²SCAN+rVV10 single point (8 atoms, 840 k-points): 34 s on 16 vCPUs (AMD EPYC).", "r²SCAN+rVV10 single point, 10 runs: from 42 s (8 atoms, 840 k-points) to 6.2 min (48 atoms, 140 k-points) on 16 vCPUs, summing to 29 min.", "r²SCAN+rVV10 relaxation in a fixed cell, 12 runs (48 atoms, 12 k-points): from 41 s (5 steps) to 70 s (6 steps) on 16 vCPUs (AMD EPYC), summing to 11 min.", "Together these used 11 vCPU-hours.", "Its runs, timed or not, include those on the perfect crystal, but not any shared ones behind its elements' energies and its competing phases."]}}